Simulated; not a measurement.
{"formula": "Zn4Ga2Al3", "space_group": "P3m1", "property": "orbital make-up of the electronic states", "method": {"name": "r²SCAN, with Löwdin's projections of the states", "program": "our DFT code", "known_error": "In our tests on 61 crystals, our DFT code and VASP agreed within 0.05 eV on a centre and 1 point on a share nine times in ten, but another choice of orbitals often changes a share by 10 to 60% of itself, and typically moves a centre by 0.1 eV, or by 0.3 for an early metal's d and 0.7 for a metal's p."}, "notes": ["Our DFT code projects the states on free atoms' orbitals, made orthogonal by Löwdin's method, and our own script averages over energy, so counts and shares are approximate.", "A shell's centre is the mean energy of the middle 80% of its filled states, over all its element's atoms, and its marks are the means around their 10% and 90% points. Its count includes its share of the bonds, so a formally empty shell has one too.", "In our tests against measurement (in arXiv:1505.05245 and arXiv:2007.11150), r²SCAN put the d states of Zn and Cd 1.6 to 3.2 eV too high.", "Energies are from the Fermi level, and states are counted down to −17 eV. A shell may have gaps between its marks, so its centre is a mean and needn't be a level. Weight in a distant band can pull a mark far out, and the centre too.", "Densities of states are of both spins, and are converged to about 5%, except beside narrow peaks and in dips. Those at the Fermi level are averaged over about 0.1 eV, so beside a steep edge they take in its tail."], "caution": "Some of these results are doubtful; see the notes after them.", "values": {"filled_shells": {"Zn 3d": {"electrons_per_atom": 10.0, "centre_eV": -7.86, "lower_mark_eV": -8.4, "upper_mark_eV": -7.4}, "Ga 4s": {"electrons_per_atom": 1.3, "centre_eV": -5.57, "lower_mark_eV": -10.5, "upper_mark_eV": -1.1}, "Ga 4p": {"electrons_per_atom": 2.1, "centre_eV": -4.49, "lower_mark_eV": -9.3, "upper_mark_eV": -0.8}, "Al 3p": {"electrons_per_atom": 2.4, "centre_eV": -4.64, "lower_mark_eV": -9.1, "upper_mark_eV": -0.9}}, "states_at_the_fermi_level_per_eV_per_atom": 0.36, "mean_states_per_eV_per_atom_in_ranges_from_the_fermi_level": {"−1.5 to 0 eV": 0.32, "−0.3 to 0 eV": 0.35, "0 to 0.3 eV": 0.35, "0 to 1.5 eV": 0.36}, "shares_at_the_fermi_level_percent": {"Al 3p": 26, "Ga 4p": 19, "Ga 4s": 6, "Zn 3d": 1, "the rest": 48}, "states_at_the_fermi_level_per_eV_per_atom_of_its_element": {"Zn 3d": 0.012, "Ga 4s": 0.1, "Ga 4p": 0.3, "Al 3p": 0.28}}, "structure": {"cell": {"a": 2.81, "c": 20.948}, "sites": [["Zn", "1a", 0, 0, 0], ["Zn", "1a", 0, 0, 0.2149], ["Zn", "1b", "1/3", "2/3", 0.3184], ["Zn", "1b", "1/3", "2/3", 0.5349], ["Ga", "1a", 0, 0, 0.6475], ["Ga", "1a", 0, 0, 0.8761], ["Al", "1a", 0, 0, 0.4263], ["Al", "1b", "1/3", "2/3", 0.1073], ["Al", "1b", "1/3", "2/3", 0.7631]], "relaxed_in": "r²SCAN", "starting_structure": "a calculated one from the Alexandria database"}, "ground_state": {"method": "r²SCAN", "program": "our DFT code", "energy_above_hull_meV_per_atom": 102, "magnetic_order": "none"}, "notes_on_the_results": {"notes": ["Within 1.5 eV of the Fermi level the density of states, per eV and atom and averaged over about 0.1 eV, is highest (0.39) at +0.80 eV. Within 1.5 eV of the Fermi level it is lowest (0.27) at −1.40 eV.", "The rest of the states lies in shells that aren't named, such as most elements' outer s, or in no orbital, as between the atoms. At the Fermi level it is so large that the named shells are a poor description. Most metals' empty p shells aren't projected on, so their neighbours' counts and shares take in part of that weight."]}, "run_times": {"this_property": ["Our DFT code, r²SCAN single point with density of states (9 atoms, 588 k-points, 2,916-point k-mesh for the density of states): 23 s on 16 vCPUs (AMD EPYC)."]}}